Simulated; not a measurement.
{"formula": "KTlBa2F8", "space_group": "P2/m", "property": "Bader charges", "method": {"name": "r²SCAN, with Bader's analysis of the density", "program": "our DFT code", "known_error": "In our tests on over 100 crystals, our DFT code's and VASP's mean charges of an element differed by 0.01 e in the median, and by about 0.3 e at most, in perchlorates, where our DFT code's match a calculation with all the electrons."}, "notes": ["Sites are numbered by element in the order of the structure's list, and are given only where an element's atoms differ by 0.05 e or more.", "A Bader charge is not an oxidation state: in a salt it's usually smaller, and in an alloy it also counts how the atoms share the space.", "Our own script averages the atoms' charges, and gives any maximum of the density on a bond between two like atoms of a non-metal or metalloid to those atoms.", "The values leave out spin–orbit coupling.", "The remaining notes are on the crystal's structure and ground state.", "The gap of a halide in r²SCAN is typically 25 to 35% too narrow, by our tests."], "structure": {"cell": {"a": 4.333, "b": 8.449, "c": 5.938, "beta": 94.72}, "sites": [["K", "1a", 0, 0, 0], ["Tl", "1b", 0, 0.5, 0], ["Ba", "2l", 0.5, 0.2494, 0.5], ["F", "2m", 0.4791, 0, 0.7386], ["F", "2n", 0.4466, 0.5, 0.2135], ["F", "4o", 0.0337, 0.2981, 0.7653]], "relaxed_in": "r²SCAN", "starting_structure": "a calculated one from the Alexandria database"}, "values": {"mean_charges_e": {"K": 0.9, "Tl": 1.95, "Ba": 1.72, "F": -0.79}, "charges_of_unlike_sites_e": {"F1": -0.85, "F2": -0.76, "F3": -0.77}, "mean_basin_volumes_Å3": {"K": 19.6, "Tl": 15.1, "Ba": 24.3, "F": 15.9}}, "ground_state": {"method": "r²SCAN", "program": "our DFT code", "energy_above_hull_meV_per_atom": 57, "magnetic_order": "none"}, "notes_on_the_results": {"notes": ["The basins leave out 3% of the cell, where the density is under 0.001 electrons per bohr³."]}, "run_times": {"this_property": ["Our DFT code, r²SCAN single point with Bader charges (12 atoms, 180 k-points): 30 s on 4 vCPUs (Intel Xeon)."]}}